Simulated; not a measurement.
{"formula": "LaSb", "space_group": "Fm-3m", "property": "Seebeck coefficient against doping and temperature", "of": {"carriers": "holes"}, "method": {"name": "Boltzmann equation at a constant relaxation time, on HSE06's bands with spin–orbit coupling, as our own script fitted them to its levels and r²SCAN's", "program": "The DFT code and BoltzTraP2 26.3.1", "known_error": "In our tests on five undoped semimetals at 300 K, it had the wrong sign in two, and missed the measured coefficients by 8 to 79 μV/K, while it gave another, Fe₂VAl, a false gap of about 1 eV. In later tests with the DFT code on ScAs and WSi₂, whose bands overlap by over 1 eV, it had the right signs, and missed their small coefficients by up to 7 μV/K. Our only test on a doped crystal whose bands overlap by over 0.1 eV in r²SCAN was Cu₃SbSe₄, which is really a semiconductor, and there it missed measured coefficients by up to 370 μV/K."}, "notes": ["BoltzTraP2 interpolated the bands from 442 k-points that symmetry leaves distinct, and misses further points near the edges by about 1 meV.", "Each mass is that of one parabolic band with as many holes and the same conductivity or Seebeck coefficient. Those are of the holes alone, and count the undoped crystal's own among them.", "While one sign of carrier conducts, the coefficient depends on how the relaxation time changes with energy, and not on its length. The second set of values has scattering in proportion to the density of states, which in doped crystals missed measurements by more, nearly always falling short, and sometimes had the wrong sign. Among undoped semimetals it had the measured sign in CoSi, NbP, NbAs, TaAs and ScAs, but on r²SCAN's bands not in Fe₂VAl.", "Doping only moves the Fermi level in the static crystal's bands, which is crude at 10²¹ per cm³. Phonon drag and polarons are left out, and whether the crystal can be so doped or so heated isn't calculated."], "caution": "Some of these results are doubtful; see the notes after them.", "values": {"net_doping_per_cm3": [1e+18, 1e+19, 1e+20, 1e+21], "seebeck_coefficient_microvolt_per_K": {"300 K": [-11, -11, -8, 28], "600 K": [-20, -20, -14, 51], "900 K": [-25, -24, -15, 67]}, "seebeck_coefficient_with_scattering_by_density_of_states_microvolt_per_K": {"300 K": [-4, -3, -2, -13], "600 K": [-7, -6, -5, -12], "900 K": [-10, -9, -8, -10]}, "conductivity_over_relaxation_time_1e18_per_ohm_m_s": {"300 K": [47, 47, 45, 72], "600 K": [49, 49, 46, 73], "900 K": [51, 51, 49, 74]}, "undoped_seebeck_coefficient_microvolt_per_K": {"300 K": -11, "600 K": -20, "900 K": -25}, "undoped_seebeck_coefficient_with_scattering_by_density_of_states_microvolt_per_K": {"300 K": -4, "600 K": -7, "900 K": -10}, "undoped_conductivity_over_relaxation_time_1e18_per_ohm_m_s": {"300 K": 47, "600 K": 49, "900 K": 51}, "undoped_carriers_of_each_sign_per_cm3": {"300 K": 1.7e+20, "600 K": 1.9e+20, "900 K": 2.1e+20}, "fermi_level_below_the_valence_band_top_eV": {"300 K": [0.34, 0.35, 0.39, 0.74], "600 K": [0.35, 0.35, 0.39, 0.73], "900 K": [0.35, 0.35, 0.39, 0.71]}, "conductivity_mass_in_electron_masses": {"300 K": [0.25, 0.25, 0.26, 0.39], "600 K": [0.26, 0.26, 0.27, 0.39], "900 K": [0.28, 0.28, 0.29, 0.39]}, "seebeck_mass_in_electron_masses": {"300 K": [0.33, 0.33, 0.34, 0.92], "600 K": [0.34, 0.34, 0.36, 0.88], "900 K": [0.38, 0.38, 0.4, 0.86]}, "highest_power_factor_over_relaxation_time_1e10_W_per_m_K2_s": {"300 K": 5.5, "600 K": 19, "900 K": 33}, "doping_at_that_power_factor_per_cm3": {"300 K": 1e+21, "600 K": 1e+21, "900 K": 1e+21}, "seebeck_coefficient_at_that_power_factor_microvolt_per_K": {"300 K": 28, "600 K": 51, "900 K": 67}, "overlap_of_these_bands_eV": 0.59}, "structure": {"cell": {"a": 6.532}, "sites": [["La", "4a", 0, 0, 0], ["Sb", "4b", 0.5, 0.5, 0.5]], "relaxed_in": "r²SCAN+rVV10", "starting_structure": "a measured one from the Crystallography Open Database"}, "ground_state": {"method": "r²SCAN+rVV10", "program": "dft", "energy_above_hull_meV_per_atom": 0, "magnetic_order": "none"}, "notes_on_the_results": {"notes": ["The bands are r²SCAN's, corrected by a fit to HSE06's own levels at 58 k-points. Near the edges the fit misses a point that is left out of it by about 1 meV, on average.", "The bands have an overlap of 0.59 eV, against an overlap of 0.37 eV in r²SCAN with spin–orbit coupling. A narrow gap or an overlap can change much with the method, and these results with it. HSE06 places f bands only roughly, so these results would be unreliable if the narrow f bands of La lay near a band edge, which this calculation doesn't tell.", "Within 0.3 eV of their top, the valence bands have maxima at Γ (one valley, shared by 2 bands).", "If the real crystal has a gap, even HSE06 may leave it too narrow or closed, since the structure was relaxed without one, which can move the bonds that set it.", "The undoped crystal's own electrons and holes change the coefficient by 10 μV/K or more up to 10²⁰ per cm³ at 300 K, up to 10²⁰ at 600 K and up to 10²⁰ at 900 K, and the second set's often at heavier doping and lower temperature too. Those values, of which some even have their sign reversed, hang on the overlap, and on giving electrons and holes the same relaxation time.", "The undoped values hang on the overlap, and the coefficient above all on the assumption that electrons and holes have the same relaxation time.", "The highest power factor is sought among the dopings of 10¹⁷ to 10²¹ per cm³ that give the coefficient the carriers' own sign, and leave the Fermi level within 0.5 eV of the overlap. At 300, 600 and 900 K it is still rising at one of those limits. At 300, 600 and 900 K its coefficient is under 100 μV/K in size, so the carriers' own conduction of heat would leave a poor thermoelectric.", "The remaining notes are on the crystal's structure and ground state.", "Spin–orbit coupling takes the ground state's density of states at the Fermi level from 0.07 to 0.10 per eV per atom."]}, "run_times": {"this_property": ["r²SCAN single point, 2 runs (2 atoms): 4 s (5×5×5 k-mesh) and 7 s (15×15×15 k-mesh) on 4 vCPUs (AMD EPYC).", "r²SCAN single point with band energies, 3 runs (2 atoms, 9×9×9 k-mesh): from 6 s (bands at 108 k-points) to 6 s (bands at 5 k-points) on 4 vCPUs (AMD EPYC), summing to 18 s.", "r²SCAN+SOC single point with band energies, 7 runs (2 atoms, 9×9×9 k-mesh): from 8 s (bands at 11 k-points) to 19 s (bands at 175 k-points) on 4 vCPUs (AMD EPYC), summing to 78 s.", "Gaussian-process model of a hybrid's correction to the bands, 3 runs: 2 s each on 4 vCPUs (AMD EPYC), summing to 6 s.", "HSE06+SOC single point with band energies, 2 runs (2 atoms, 5×5×5 k-mesh, light settings): 2.6 min (bands at 20 k-points) and 3.8 min (bands at 28 k-points) on 16 vCPUs (AMD EPYC).", "BoltzTraP2, band interpolation and Boltzmann transport (2 atoms, 6 bands, 442 irreducible k-points): 25 s on 4 vCPUs (AMD EPYC).", "BoltzTraP2, band interpolation and search for valleys (2 atoms, 6 bands, 442 irreducible k-points): 23 s on 4 vCPUs (AMD EPYC).", "Together these used 1.9 vCPU-hours."]}}